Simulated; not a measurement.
{"formula": "RbNb2PSe10", "space_group": "Pc", "property": "relaxed structure and formation energy", "method": {"name": "r²SCAN+rVV10", "program": "dft"}, "notes": ["A learned potential took the relaxation's first steps, and DFT finished it. No distortion of lower symmetry was looked for, except any that an order of spins or orbitals brings, so the crystal may be unstable against one.", "The hull is built from a list of measured and predicted phases of these elements, in the same method. Most of those were relaxed by a learned potential and then loosely by DFT, which in a few left the potential's cell as it was.", "In our tests the cohesive energies of 22 transition metals missed by 0.4 eV per atom on average, and a compound carries its elements' errors in proportion.", "A label such as Nb1 counts that element's sites, in the structure's order.", "The formation energy is relative to bcc Rb, bcc Nb, black P (measured enthalpies usually start from red P or else from white P, which lies higher) and trigonal Se.", "Our list of phases has no other structure of this formula, so none was compared.", "The gap in r²SCAN+rVV10 is typically 20 to 30% too narrow, by our tests."], "structure": {"cell": {"a": 7.362, "b": 7.817, "c": 13.591, "beta": 106.35}, "sites": [["Rb", "2a", 0, 0.0159, 0], ["Nb", "2a", 0.4416, 0.4367, 0.2689], ["Nb", "2a", 0.4509, 0.4426, 0.9757], ["P", "2a", 0.5949, 0.0901, 0.1479], ["Se", "2a", 0.1828, 0.3579, 0.3588], ["Se", "2a", 0.1836, 0.3598, 0.8105], ["Se", "2a", 0.1858, 0.4416, 0.0834], ["Se", "2a", 0.384, 0.0955, 0.236], ["Se", "2a", 0.399, 0.3299, 0.6164], ["Se", "2a", 0.4612, 0.0848, 0.9795], ["Se", "2a", 0.6983, 0.3418, 0.4427], ["Se", "2a", 0.7073, 0.3578, 0.164], ["Se", "2a", 0.7199, 0.3827, 0.8832], ["Se", "2a", 0.8049, 0.1053, 0.7009]], "relaxed_in": "r²SCAN+rVV10", "before_relaxation": {"source": "a measured one from the Crystallography Open Database", "space_group": "Pc", "cell": {"a": 7.381, "b": 7.836, "c": 13.564, "beta": 106.75}, "sites": [["Rb", "2a", 0, 0.0106, 0], ["Nb", "2a", 0.4443, 0.4377, 0.2697], ["Nb", "2a", 0.4519, 0.44, 0.9779], ["P", "2a", 0.5988, 0.0914, 0.1514], ["Se", "2a", 0.1855, 0.3621, 0.3585], ["Se", "2a", 0.188, 0.3577, 0.8099], ["Se", "2a", 0.1883, 0.4392, 0.0836], ["Se", "2a", 0.3926, 0.0961, 0.2408], ["Se", "2a", 0.3982, 0.3312, 0.6164], ["Se", "2a", 0.4596, 0.0861, 0.9829], ["Se", "2a", 0.6999, 0.347, 0.4454], ["Se", "2a", 0.7081, 0.3591, 0.1666], ["Se", "2a", 0.7193, 0.3794, 0.8848], ["Se", "2a", 0.8087, 0.1023, 0.7025]]}}, "values": {"formation_energy_eV_per_atom": -0.689, "energy_above_hull_meV_per_atom": 2, "cohesive_energy_eV_per_atom": 3.9, "band_gap_eV": 1.12, "gap_is_direct": false, "least_direct_gap_eV": 1.15, "density_g_per_cm3": 4.83, "volume_Å3_per_atom": 26.8, "magnetic_order": "none", "dimensions_of_bonding": 3, "is_polar": true, "nearest_neighbours_Å": {"P–Se": 2.15, "Se–Se": 2.3, "Nb–Se": 2.61, "Rb–Se": 3.52}, "neighbours": {"Rb": "11 Se at 3.52 to 4.20 Å [1 more Se at 4.41 Å]", "Nb1 and Nb2": "8 Se at 2.61 to 2.80 Å and 1 Nb at 2.95 Å", "P": "4 Se at 2.15 to 2.24 Å", "Se1, Se2 and Se5": "1 Se at 2.30 to 2.34 Å, 2 Nb at 2.61 to 2.72 Å and 1 Rb at 3.94 to 4.20 Å", "Se3, Se7 and Se9": "1 Se at 2.32 to 2.34 Å, 2 Nb at 2.61 to 2.75 Å and 1 Rb at 3.52 to 3.65 Å", "Se4": "1 P at 2.21 Å, 1 Nb at 2.72 Å (P–Se–Nb 90°) and 1 Rb at 3.68 Å", "Se6": "1 P at 2.22 Å, 1 Nb at 2.80 Å (P–Se–Nb 90°) and 2 Rb at 3.53 and 3.93 Å", "Se8": "1 P at 2.24 Å and 2 Nb at 2.79 and 2.80 Å", "Se10": "1 P at 2.15 Å and 2 Rb at 3.55 and 3.97 Å"}, "shortest_distances_of_other_pairs_Å": {"Rb–P": 4.08}, "lowest_mixture_of_other_formulas": [{"formula": "NbSe3", "space_group": "P2_1/m", "share_of_atoms": 0.571, "formation_energy_eV_per_atom": -0.801, "structure_is_from": "the Materials Project"}, {"formula": "RbPSe3", "space_group": "P3_121", "share_of_atoms": 0.238, "formation_energy_eV_per_atom": -0.645, "structure_is_from": "the Materials Project"}, {"formula": "RbPSe6", "space_group": "Pca2_1", "share_of_atoms": 0.191, "formation_energy_eV_per_atom": -0.418, "structure_is_from": "the Materials Project"}], "energy_above_that_mixture_meV_per_atom": 2}, "measured": ["Measured at an unlisted temperature: a = 7.381 Å, b = 7.836 Å, c = 13.564 Å and β = 106.75° (Syrigos et al., Chemistry of Materials, 2014; COD 4002163). The relaxed volume is 0.1% smaller. In the measured cell, the relaxed fractional coordinates put every atom within 0.06 Å of its measured place.", "Measured: volume 26.83 Å³/atom (293 K, diffraction)."], "notes_on_the_results": {"notes": ["Through its 8 Se, each Nb shares faces with 2 Nb, and an edge with 1 P. Through its 4 Se, P shares edges with 2 Nb. That count leaves out Rb.", "No moments survive from a start with parallel spins.", "The band gap is indirect, from a point near k = (0.45, 0.1, −0.56) to a point near k = (0.25, 0.5, 0). The least direct gap lies at a point near k = (0.46, 0.33, −0.17). Here k is in the reciprocal axes of the conventional cell."], "on_the_method": {"known_error": "On compounds with a large volume per atom in our tests, it missed measured formation enthalpies by 0.06 eV per atom and volumes by 1.7% on average. Its competing phases and elements may have used any of our builds. Put on one zero, their energies agreed within 0.13 meV per atom in nine of ten, but about one magnetic run in fifty ended in another state."}}, "run_times": {"relaxation_and_ground_state": ["The learned potential PET-MAD, first guess at the structure, which DFT may not use (28 atoms): 12 s on 4 vCPUs (AMD EPYC).", "r²SCAN+rVV10 single point, 2 runs (28 atoms): 19 s (12 k-points, spin-polarised) and 34 s (60 k-points) on 16 vCPUs (AMD EPYC).", "r²SCAN+rVV10 relaxation (28 atoms, 12 k-points, 7 steps): 32 s on 16 vCPUs (AMD EPYC).", "r²SCAN+rVV10 single point with band energies, 3 runs (28 atoms, 12 k-points): from 29 s (bands at 15 k-points) to 62 s (bands at 48 k-points) on 16 vCPUs (AMD EPYC), summing to 2.5 min.", "Together these used 63 vCPU-minutes."]}}